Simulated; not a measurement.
{"formula": "MnPS3", "space_group": "C2/m", "property": "a magnetic insulator's quasiparticle gap, and each spin's band edges", "method": {"name": "spin-polarised G₀W₀, starting from the crystal as relaxed in r²SCAN+rVV10", "program": "VASP 6.6.1; our DFT code", "settings": {"start": "HSE06"}, "as_run": ["G₀W₀ from HSE06, by VASP, on its structure and magnetic order from r²SCAN+rVV10, with the screening's full dependence on frequency and without spin–orbit coupling or phonons.", "The shifts are those of like states in self-consistent r²SCAN+U, at the edges' k-points and others near them in energy. That run has a U of 4 eV, starts from the collinear filling of the d orbitals, and tries no other."], "by_quantity": ["band gap, least direct gap: G₀W₀ from HSE06", "band gap: G₀W₀ from HSE06 with spin–orbit coupling"], "spin_orbit_shift_from": {"band gap": "r²SCAN+U"}, "in_general": "One step of many-body perturbation theory corrects each spin's band edges, in the ground state's magnetic order. Multiplets and phonons are left out, as is spin–orbit coupling unless named. Against 15 magnets' measured, mostly optical gaps, G₀W₀ from r²SCAN missed by 0.35 eV on average. From HSE06 it was near for Mn²⁺, and otherwise 0.8–1.8 eV too wide. In one more, nearly gapless in r²SCAN, both were far too narrow. VASP calculates every self-energy. Our own scripts extrapolate its results in mesh and basis, carry the basis's effect from state to state by a fit, interpolate between k-points, and add spin–orbit shifts from r²SCAN+U, or else PBEsol+U.", "caveats": ["In tests on several magnets, a second GW code with other pseudopotentials gave gaps up to 0.6 eV wider or narrower, which the stated numerical error doesn't cover."]}, "structure": {"cell": {"a": 6.03, "b": 10.45, "c": 6.781, "beta": 107.02}, "sites": [["Mn", "4g", 0, 0.1673, 0], ["P", "4i", 0.4438, 0, 0.8305], ["S", "4i", 0.2558, 0, 0.248], ["S", "8j", 0.2449, 0.3373, 0.2497]], "relaxed_in": "r²SCAN+rVV10", "starting_structure": "a calculated one from the Materials Project"}, "values": {"band_gap_by_G₀W₀_from_HSE06_in_eV": 3.69, "least_direct_gap_within_one_spin_by_G₀W₀_from_HSE06_in_eV": 3.8, "splitting_of_the_conduction_edge_between_the_spins_by_G₀W₀_from_HSE06_in_eV": 0, "splitting_of_the_valence_edge_between_the_spins_by_G₀W₀_from_HSE06_in_eV": 0, "edges_in_opposite_spins_by_G₀W₀_from_HSE06": false, "band_gap_of_the_HSE06_run_from_which_G₀W₀_starts_in_eV": 3.0, "margin_from_the_conduction_edge_up_to_the_lowest_empty_d_level_by_G₀W₀_from_HSE06_in_eV": 0.53, "band_gap_by_G₀W₀_from_HSE06_with_spin–orbit_coupling_in_eV": 3.69, "splitting_of_the_conduction_edge_between_the_spins_by_G₀W₀_from_HSE06_with_spin–orbit_coupling_in_eV": 0, "margin_from_the_conduction_edge_up_to_the_lowest_empty_d_level_by_G₀W₀_from_HSE06_with_spin–orbit_coupling_in_eV": 0.53}, "notes_on_the_results": {"notes": ["G₀W₀ from HSE06, by VASP, on its structure and magnetic order from r²SCAN+rVV10, with the screening's full dependence on frequency and without spin–orbit coupling or phonons.", "Band gap by G₀W₀: 3.69 eV, indirect, from the zone-boundary point k = (0, 1, 0) to a point near k = (0.65, 0, −0.34). The least direct gap is 3.80 eV, at a point near k = (0.65, 0, −0.34). Here k is in the reciprocal axes of the conventional cell.", "By their charge within the atoms' spheres, the states at the top are 44% S p and 21% Mn d, and those at the bottom 27% Mn d. At the k-points that were calculated, the lowest empty level with 35% or more of its charge in d orbitals lies 0.53 eV above the bottom. It has 35% in them, with most on Mn. In HSE06 that margin is 0.49 eV. The bands are mixed, so counting d levels from another share moves G₀W₀'s margin, to 0.00 eV from 30% and 1.24 eV from 50%. In these runs HSE06's own gap is 3.00 eV. The electrons' permittivity ε∞, in the RPA on HSE06's orbitals, is 4.8 on the finest mesh. The quasiparticles' weights Z are 0.78 at the top and 0.78 at the bottom.", "Convergence: meshes of 3 and 8 k-points, with the screening and the empty bands cut off at 100 eV, put the two edge states 3.72 eV apart. Extrapolating the mesh changes that by +0.01 eV, and extrapolating the basis by −0.03 eV. These steps are numerical, and only their sum is G₀W₀'s gap. The basis's effect was found by G₀W₀ from r²SCAN+U on a coarse mesh, with cutoffs of up to 390 eV, and carried to these states by a fit on their orbitals. The gap's numerical error is about ±0.12 eV, mostly from the basis.", "With spin–orbit coupling and the spins along c, the gap is 3.69 eV and the lowest empty d level lies 0.53 eV above the bottom. The shifts are those of like states in self-consistent r²SCAN+U, at the edges' k-points and others near them in energy. That run has a U of 4 eV, starts from the collinear filling of the d orbitals, and tries no other."], "on_the_method": {"caveats": ["The gap's numerical error is about ±0.12 eV, mostly from the basis."], "uncertainty_of_the_calculation": {"band gap": "0.12 eV"}}}, "run_times": {"this_calculation": ["Our DFT code, r²SCAN+rVV10 single point with band energies (10 atoms, 180 k-points, bands at 1 k-point, spin-polarised): 13 s on 16 vCPUs (AMD EPYC)."]}}